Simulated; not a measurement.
{"formula": "NaLi2AsS4", "space_group": "I-42m", "property": "Bader charges", "method": {"name": "r²SCAN, with Bader's analysis of the density", "program": "our DFT code", "known_error": "In our tests on over 100 crystals, our DFT code's and VASP's mean charges of an element differed by 0.01 e in the median, and by about 0.3 e at most, in perchlorates, where our DFT code's match a calculation with all the electrons."}, "notes": ["A Bader charge is not an oxidation state: in a salt it's usually smaller, and in an alloy it also counts how the atoms share the space.", "Our own script averages the atoms' charges, and gives any maximum of the density on a bond between two like atoms of a non-metal or metalloid to those atoms.", "The remaining notes are on the crystal's structure and ground state.", "The gap in r²SCAN is typically 20 to 30% too narrow, by our tests."], "values": {"mean_charges_e": {"Na": 0.88, "Li": 0.89, "As": 1.23, "S": -0.97}, "mean_basin_volumes_Å3": {"Na": 10.4, "Li": 3.8, "As": 13.9, "S": 34.1}}, "structure": {"cell": {"a": 6.32, "c": 8.416}, "sites": [["Na", "2a", 0, 0, 0], ["Li", "4d", 0, 0.5, 0.25], ["As", "2b", 0, 0, 0.5], ["S", "8i", 0.201, 0.201, 0.3546]], "relaxed_in": "r²SCAN", "starting_structure": "a calculated one from the Alexandria database"}, "ground_state": {"method": "r²SCAN", "program": "our DFT code", "energy_above_hull_meV_per_atom": 0, "magnetic_order": "none"}, "run_times": {"this_property": ["Our DFT code, r²SCAN single point with Bader charges (8 atoms, 6×6×6 k-mesh): 14 s on 4 vCPUs (Intel Xeon)."]}}